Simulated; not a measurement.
{"formula": "ScMn12", "space_group": "I-4m2", "property": "magnetic ground state among collinear orders", "method": {"name": "r²SCAN", "program": "dft", "known_error": "On metals of V to Ni other than oxides and halides in our tests, it told rightly whether a magnet has a net moment or is an antiferromagnet in 82 of 96, made strong magnets' net moments 14% too large on average, and gave moments to 13 of 22 that have no magnetic order. Its competing phases and elements may have used any of our builds. Put on one zero, their energies agreed within 0.13 meV per atom in nine of ten, but about one magnetic run in fifty ended in another state."}, "notes": ["The moments are spins alone, and a site's is that within a sphere whose radius is about 0.4 of its atom's shortest bond.", "A label such as Mn1 counts that element's sites, in the structure's order.", "Plain r²SCAN's moments in the antiferromagnetic metals that we tested were about right where the measured ones are large, but 1 to 2 μB too high where those are about 2 μB or less. Plain r²SCAN also gives moments, small or large, to many metals that have no magnetic order.", "r²SCAN's large moments on Mn made several metals' volumes over 5% too large in our tests."], "caution": "Some of these results are doubtful; see the notes after them.", "structure": {"cell": {"a": 8.947, "c": 4.991}, "sites": [["Sc", "2a", 0, 0, 0], ["Mn", "8h", 0.2473, 0.7473, 0.25], ["Mn", "8i", 0.2171, 0, 0.5288], ["Mn", "8i", 0.3499, 0, 0.0343]], "relaxed_in": "r²SCAN", "starting_structure": "a calculated one from the Open Quantum Materials Database"}, "values": {"magnetic_order": "antiferromagnetic", "kind_of_order_is_decided_in_this_method": true, "net_moment_μB_per_formula_unit": 0.0, "site_moments_μB": {"Mn1": [3.37, -3.37], "Mn3": [3.76, -3.76], "Mn2": [3.6, -3.6]}, "list_of_orders": [{"order": "the ground state's order (spins opposed in all of the Mn1–Mn1 pairs at 2.50 Å, half of the Mn1–Mn2 pairs at 2.58 Å, none of the Mn3–Mn3 pairs at 2.69 Å, all of the Mn2–Mn3 pairs at 2.87 Å and none of the Mn1–Mn1 pairs at 4.47 Å)", "energy_meV_per_magnetic_atom": -307}, {"order": "spins opposed in all of the Mn1–Mn1 pairs at 2.50 Å, half of the Mn1–Mn2 pairs at 2.58 Å, none of the Mn3–Mn3 pairs at 2.69 Å, all of the Mn2–Mn3 pairs at 2.87 Å and all of the Mn1–Mn1 pairs at 4.47 Å", "energy_meV_per_magnetic_atom": -297}, {"order": "spins opposed in all of the Mn1–Mn1 pairs at 2.50 Å, half of the Mn1–Mn2 pairs at 2.58 Å, all of the Mn3–Mn3 pairs at 2.69 Å, half of the Mn2–Mn3 pairs at 2.87 Å and half of the Mn1–Mn1 pairs at 4.47 Å", "energy_meV_per_magnetic_atom": -295}, {"order": "parallel spins on Mn1, Mn3 and Mn2 with Sc opposed", "energy_meV_per_magnetic_atom": 0}]}, "ground_state": {"method": "r²SCAN", "program": "dft", "energy_above_hull_meV_per_atom": 33}, "notes_on_the_results": {"notes": ["By their coarse meshes of k-points, the list's energies can be several meV off.", "The crystal's relaxation began in space group I4/mmm with 13 atoms in the primitive cell, and didn't keep that symmetry.", "Spins are opposed in all of the Mn1–Mn2 pairs at 2.49 Å and in all of the Mn1–Mn1 pairs at 2.50 Å.", "This is the lowest state found from 73 collinear starts. The list's distances and energies, per Mn, are from rougher runs with fewer k-points, on one structure from earlier in the search, far from the final one. With the two compared states relaxed and with the full k-points, this state lies 309 meV per Mn below the state whose large Mn spins are parallel. The list leaves out further states, from −277 up."]}}